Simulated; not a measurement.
{"formula": "BaGeTeO6", "space_group": "P312", "property": "point defect", "of": {"defect": "Cr on Te's site"}, "method": {"name": "DD-RSH-CAM supercell at one k-point, with the atoms held where r²SCAN left them after a search in PBEsol, and corrected for its size", "program": "VASP 6.6.1, with our DFT code for the band gap and the permittivities, and pydefect 0.10.1 for the correction", "known_error": "Only four levels of V to Ni in semiconductors were checked, which were 0.5 eV from measured ones on average and up to 1.2."}, "notes": ["Charges from +2 to −4 were calculated, in a supercell of 72 atoms whose images lie 10.2 Å apart. There, at one mean-value k-point, away from Γ, VASP relaxed 35 defect structures with PBEsol, and then, with r²SCAN, the best at each charge that the defect held. A relaxation stops, often at its first step in the second functional, once it is predicted to gain under 4 meV more in the first or 8 meV in the second, and that gain is counted. One that runs out of steps may have up to 50 meV left. The size correction (after Kumagai and Oba) uses a static permittivity of 7.8 to 10.6 by axis.", "An electron that might trap itself beside it wasn't sought. This Cr has no valence electron left to give once the defect's charge is 0, so at +2 the further holes are on the host's atoms. Only the nearest neighbours are listed, so longer bonds may be left out.", "In our tests on nine oxides of Zn, Cd or main-group metals, DD-RSH-CAM's gap was always wider than the measured one, by 0.7 eV on average. So this gap may be too wide, and levels may lie nearer one edge or both than is given.", "The remaining notes are on the crystal's structure and ground state.", "The gap in r²SCAN is typically 20 to 30% too narrow, by our tests."], "caution": "Some of these results are doubtful; see the notes after them.", "structure": {"cell": {"a": 5.11, "c": 5.848}, "sites": [["Ba", "1a", 0, 0, 0], ["Ge", "1d", "1/3", "2/3", 0.5], ["Te", "1f", "2/3", "1/3", 0.5], ["O", "6l", 0.0039, 0.3885, 0.6856]], "relaxed_in": "r²SCAN", "starting_structure": "a calculated one, made by putting other elements into a structure from the Materials Project or the Crystallography Open Database and relaxing it with the learned potential PET-OMat"}, "values": {"host_band_gap_eV": 7.06, "stable_charges": null, "transition_levels": [{"charges": "+2/+1", "above_valence_band_eV": null, "below_conduction_band_eV": null}, {"charges": "+1/-1", "above_valence_band_eV": null, "below_conduction_band_eV": null}, {"charges": "-1/-2", "above_valence_band_eV": null, "below_conduction_band_eV": null}, {"charges": "-2/-4", "above_valence_band_eV": null, "below_conduction_band_eV": null}]}, "ground_state": {"method": "r²SCAN", "program": "our DFT code", "energy_above_hull_meV_per_atom": 0, "magnetic_order": "none"}, "notes_on_the_results": {"notes": ["VASP then ran DD-RSH-CAM on seven of the defect's structures and on the perfect cell, with the atoms held. Those are the states that were stable in r²SCAN or might become so, with any other spin that lay lowest in PBEsol but that neither of the two could hold, and the hybrid hasn't tested any other charge. The valence-band top is the perfect cell's highest level, moved by r²SCAN's step from its k-point to the true top, and the gap of 7.1 eV is DD-RSH-CAM's by our DFT code. These values leave out spin–orbit coupling, which hardly changes the ground state's gap. DD-RSH-CAM's share of exact exchange falls from 100% at short range to 31% at long range, which is the inverse of the crystal's electronic permittivity, and is half way between at 0.3 Å.", "At a charge of 0 it was run only without spin, between two states that have spin. So a lower state there may have been missed, and the level that skips it isn't settled.", "As the Fermi level rises through the gap, the defect's charge seems to go from +2 to +1, then −1, then −2, then −4. (+2/+1) isn't settled, and came out 1.35 eV above the valence-band top and 5.71 eV below the conduction-band bottom. (+1/−1) isn't settled, and came out 2.74 eV above the valence-band top and 4.32 eV below the conduction-band bottom. It takes more than one electron at once (negative U), and there the charge 0 lies 0.90 eV higher. (−1/−2) isn't settled, and came out 3.45 eV above the valence-band top and 3.61 eV below the conduction-band bottom. (−2/−4) isn't settled, and came out 6.33 eV above the valence-band top and 0.72 eV below the conduction-band bottom. It takes more than one electron at once (negative U), and there the charge −3 lies 0.38 eV higher.", "Counting from the valence-band top, the study from r²SCAN's energies, in HSE06's gap of 5.0 eV, has (+2/+1) at 0.79 eV; (+1/0) at 0.90 eV; (0/−1) at 2.46 eV; (−1/−2) at 3.90 eV; (−2/−4) at 4.79 eV. That puts (+2/+1) 4.24 eV, (+1/0) 4.13 eV, (0/−1) 2.57 eV, (−1/−2) 1.12 eV and (−2/−4) 0.23 eV below HSE06's conduction-band bottom.", "At a charge of −1, with one unpaired electron and 70% of the atoms' spin on one Cr, it has 6 O at 1.87 Å, where Te had 6 O at 1.93 Å. At a charge of +1, with one unpaired electron and 74% of the atoms' spin on one Cr and two O, it has 6 O at 1.72 to 1.99 Å, where Te had 6 O at 1.93 Å, and lies 0.3 Å off the site. At a charge of −2, with two unpaired electrons and 91% of the atoms' spin on one Cr, it has 6 O at 1.87 to 1.98 Å, where Te had 6 O at 1.93 Å. At a charge of +2, it has 6 O at 1.70 to 1.94 Å, where Te had 6 O at 1.93 Å, and lies 0.4 Å off the site, and two O have formed a bond of 1.50 Å. At a charge of −4, with two unpaired electrons and 91% of the atoms' spin on one Cr, it has 6 O at 1.86 to 1.97 Å, where Te had 6 O at 1.93 Å.", "At a charge of +1, DD-RSH-CAM leaves a force of 4.1 eV/Å, net of any in the perfect cell, on an atom, so that state might gain up to some tenths of an eV by relaxing.", "At a charge of −3 and −4 at least one starting structure didn't settle, or rearranged the whole cell, and is left out. Where Cr has a partly filled d or f shell, its levels are less sure, since its structures and spins come from semilocal functionals, and a hybrid too can misplace such a shell. At a charge of +1 the host's own atoms have taken moments in the hybrid, which the runs without spin lack. That can make it far too stable, so these levels and energies can't be trusted.", "Another form of this crystal is 3 meV per atom lower, so this one may be unstable to a distortion that this supercell can't hold."]}, "run_times": {"this_property": ["Our DFT code, r²SCAN DFPT permittivity and Born charges with their ground state (9 atoms, 81 k-points, further k-points of its own for the field's response): 18 s on 4 vCPUs (AMD EPYC).", "Our DFT code, RPA@r²SCAN dielectric matrix at one q-point with its ground state (9 atoms, 3 k-points, 1,187 empty bands, 150 eV screening cutoff): 12 s on 16 vCPUs (Intel Xeon).", "Our DFT code, DD-RSH-CAM single point (9 atoms, 4×4×4 k-mesh): 28 s on 16 vCPUs (Intel Xeon).", "Our DFT code, DD-RSH-CAM's screened stand-in single point with band energies (9 atoms, 4×4×4 k-mesh, bands at 1 k-point): 33 s on 16 vCPUs (Intel Xeon).", "Our DFT code, r²SCAN single point (9 atoms, 81 k-points): 8 s on 4 vCPUs (Intel Xeon).", "Our DFT code, HSE06 single point with band energies (9 atoms, 4×4×4 k-mesh, bands at 1 k-point): 23 s on 16 vCPUs (AMD EPYC).", "Our DFT code, r²SCAN single point with band energies (9 atoms, 180 k-points, bands at 4 k-points): 15 s on 4 vCPUs (AMD EPYC).", "Our DFT code, r²SCAN DFPT Γ-point phonons, permittivity and Born charges with their ground state (9 atoms, 81 k-points, further k-points of its own for the field's response): 20 s on 16 vCPUs (AMD EPYC).", "pydefect, finite-size charge corrections, 43 runs: 2 to 3 s each on 4 vCPUs, summing to 99 s.", "Its runs, timed or not, include those on the perfect crystal, and the semilocal search for the defect's structures."]}}